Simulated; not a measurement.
{"formula": "ZrTi12Sn3", "space_group": "Pmmm", "property": "electric field gradients and quadrupole couplings", "method": {"name": "r²SCAN", "program": "dft", "known_error": "In our tests on 74 crystals, none a known magnet or with a U, 83 quadrupole couplings lay typically 10% from the measured ones, but small ones can be far off, and in four salts with nearly degenerate d orbitals Fe's Mössbauer splittings were mostly 1.6 to 3 times too large."}, "notes": ["The gradients are for atoms at rest. Vzz is the tensor's principal value of largest size. A coupling is the size of eQVzz/h, for the isotope's tabulated quadrupole moment Q (Stone, IAEA, INDC(NDS)-0833, 2021). A site's number counts its element's sites in the structure's order.", "Spin–orbit coupling is left out, which can move the gradients at and beside Sn. In our tests it moved some heavy elements' by next to nothing, and Bi's in Bi₂Se₃ by over half.", "The gradients are those of the magnetic state, whose order, uneven filling of the orbitals or slight distortion can give a site a gradient or an asymmetry that the structure's symmetry forbids. Where it makes a site's atoms differ, the largest is given. An NQR line leaves out the hyperfine field of that order, which would split it.", "The remaining notes are on the crystal's structure and ground state.", "r²SCAN can give a metal moments that are too large, or that the real one lacks, and can choose the wrong order."], "caution": "Some of these results are doubtful; see the notes after them.", "structure": {"cell": {"a": 5.294, "b": 5.297, "c": 10.458}, "sites": [["Zr", "1a", 0, 0, 0], ["Ti", "2k", 0.2522, 0.5, 0], ["Ti", "2l", 0.2471, 0.5, 0.5], ["Ti", "2s", 0.5, 0, 0.1317], ["Ti", "2s", 0.5, 0, 0.3773], ["Ti", "4u", 0, 0.2569, 0.2467], ["Sn", "1c", 0, 0, 0.5], ["Sn", "2t", 0.5, 0.5, 0.2533]], "relaxed_in": "r²SCAN", "starting_structure": "a calculated one from the Alexandria database"}, "values": {"sites": {"Zr": {"Vzz_1e21_V_per_m2": 3.95, "asymmetry": 0.94, "isotope": "91Zr", "quadrupole_coupling_size_MHz": 16.8, "highest_NQR_line_MHz": 4.49}, "Ti1": {"Vzz_1e21_V_per_m2": -1.41, "asymmetry": 0.51, "Vzz_axis": "along b", "isotope": "49Ti", "quadrupole_coupling_size_MHz": 8.41, "highest_NQR_line_MHz": 1.75}, "Ti2": {"Vzz_1e21_V_per_m2": -1.73, "asymmetry": 0.99, "isotope": "49Ti", "quadrupole_coupling_size_MHz": 10.3, "highest_NQR_line_MHz": 1.98}, "Ti3": {"Vzz_1e21_V_per_m2": -2.25, "asymmetry": 0.0, "Vzz_axis": "along a", "isotope": "49Ti", "quadrupole_coupling_size_MHz": 13.5, "highest_NQR_line_MHz": 2.89}, "Ti4": {"Vzz_1e21_V_per_m2": 2.33, "asymmetry": 0.12, "Vzz_axis": "along c (towards a neighbouring Ti)", "isotope": "49Ti", "quadrupole_coupling_size_MHz": 13.9, "highest_NQR_line_MHz": 2.98}, "Ti5": {"Vzz_1e21_V_per_m2": -1.19, "asymmetry": 0.29, "Vzz_axis": "at 67° to its shortest bond (to Ti)", "isotope": "49Ti", "quadrupole_coupling_size_MHz": 7.11, "highest_NQR_line_MHz": 1.51}, "Sn1": {"Vzz_1e21_V_per_m2": 0.79, "asymmetry": 0.77}, "Sn2": {"Vzz_1e21_V_per_m2": -1.15, "asymmetry": 0.62}}}, "ground_state": {"method": "r²SCAN", "program": "dft", "energy_above_hull_meV_per_atom": 69, "magnetic_order": "antiferromagnetic", "kind_of_order_is_decided_in_this_method": false}, "notes_on_the_results": {"notes": ["At Zr, Sn1 and Sn2, a coarser mesh of k-points may change the gradient by up to a quarter, or by 0.04 × 10²¹ V/m² where it is small.", "Where the asymmetry is near 1, Vzz's sign and axis say little.", "The remaining notes are on the crystal's structure and ground state.", "The magnetic order is undecided, since the lowest states are too close to rank with confidence."]}, "run_times": {"this_property": ["r²SCAN single point with electric field gradients, 2 runs (32 atoms, spin-polarised): 2.0 min (196 k-points) and 4.6 min (98 k-points) on 16 vCPUs (Intel Xeon)."]}}